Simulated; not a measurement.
{"formula": "Y8Ag2Ga", "space_group": "C2/m", "property": "relaxed structure and formation energy", "method": {"name": "r²SCAN", "program": "dft", "known_error": "On alloys and other crystals with few anions or none in our tests, it missed measured formation enthalpies by 0.05 eV per atom and volumes by 1.5% on average. Its competing phases and elements may have used any of our builds. Put on one zero, their energies agreed within 0.13 meV per atom in nine of ten, but about one magnetic run in fifty ended in another state."}, "notes": ["A learned potential took the relaxation's first steps, and DFT finished it. No distortion of lower symmetry was looked for, except any that an order of spins or orbitals brings, so the crystal may be unstable against one.", "The hull is built from a list of measured and predicted phases of these elements, in the same method. Most of those were relaxed by a learned potential and then loosely by DFT, which in a few left the potential's cell as it was.", "In our tests the cohesive energies of 22 transition metals missed by 0.4 eV per atom on average, and a compound carries its elements' errors in proportion.", "The states at the Fermi level are averaged over about 0.1 eV.", "A label such as Y1 counts that element's sites, in the structure's order.", "The formation energy is relative to hcp Y (ferromagnetic in r²SCAN, unlike the real metal; the moments lower that metal by about 40 meV per Y atom), fcc Ag and α-Ga.", "Our list of phases has no other structure of this formula, so none was compared."], "caution": "Some of these results are doubtful; see the notes after them.", "values": {"formation_energy_eV_per_atom": -0.234, "energy_above_hull_meV_per_atom": 35, "cohesive_energy_eV_per_atom": 4.01, "band_gap_eV": 0.0, "states_at_fermi_level_per_eV_per_atom": 0.59, "unenhanced_sommerfeld_coefficient_mJ_per_K2_per_mol_of_atoms": 1.39, "density_g_per_cm3": 5.38, "volume_Å3_per_atom": 27.97, "magnetic_order": "ferromagnetic", "kind_of_order_is_decided_in_this_method": false, "net_moment_μB_per_formula_unit": 0.92, "dimensions_of_bonding": 3, "is_polar": false, "nearest_neighbours_Å": {"Y–Ag": 2.86, "Y–Ga": 3.04}, "neighbours": {"Y1": "1 Ga at 3.07 Å, 2 Ag at 3.32 Å and 10 Y at 3.47 to 3.91 Å", "Y2": "3 Ag (1 at 2.86 and 2 at 3.23 Å), 1 Ga at 3.04 Å and 6 Y at 3.44 to 3.58 Å", "Y3": "3 Ag (1 at 2.87 and 2 at 3.43 Å) and 8 Y at 3.44 to 3.73 Å", "Y4": "1 Ag at 2.90 Å, 2 Ga at 3.13 Å and 10 Y at 3.45 to 4.00 Å", "Ag": "9 Y at 2.86 to 3.43 Å", "Ga": "8 Y (2 at 3.04, 2 at 3.07 and 4 at 3.13 Å) [cube]"}, "lowest_mixture_of_other_formulas": [{"formula": "Y2Ag", "space_group": "Pnma", "share_of_atoms": 0.545, "formation_energy_eV_per_atom": -0.221, "structure_is_by_analogy": true}, {"formula": "Y3Ga2", "space_group": "I4/mcm", "share_of_atoms": 0.227, "formation_energy_eV_per_atom": -0.653, "structure_is_from": "the Materials Project"}, {"formula": "Y", "share_of_atoms": 0.227}], "energy_above_that_mixture_meV_per_atom": 35}, "structure": {"cell": {"a": 17.831, "b": 5.228, "c": 6.918, "beta": 107.41}, "sites": [["Y", "4i", 0.0918, 0, 0.4536], ["Y", "4i", 0.1679, 0, 0.9783], ["Y", "4i", 0.3024, 0, 0.6833], ["Y", "4i", 0.4707, 0, 0.2163], ["Ag", "4i", 0.3174, 0, 0.2814], ["Ga", "2a", 0, 0, 0]], "relaxed_in": "r²SCAN", "before_relaxation": {"source": "a calculated one from the Alexandria database", "space_group": "C2/m", "cell": {"a": 17.875, "b": 5.2, "c": 6.955, "beta": 107.45}, "sites": [["Y", "4i", 0.0927, 0, 0.4558], ["Y", "4i", 0.1675, 0, 0.9785], ["Y", "4i", 0.3024, 0, 0.6851], ["Y", "4i", 0.4719, 0, 0.2163], ["Ag", "4i", 0.318, 0, 0.2822], ["Ga", "2a", 0, 0, 0]]}}, "notes_on_the_results": {"notes": ["A rougher run with slight opposed spins ended close enough in energy to parallel spins that those may not be the lowest, so the kind of order isn't decided.", "DFT often gives a metal weak moments that the real one lacks, so this one's may not be real."]}, "run_times": {"relaxation_and_ground_state": ["The learned potential PET-MAD, first guess at the structure, which DFT may not use (11 atoms): 11 s on 4 vCPUs (Intel Xeon).", "r²SCAN single point, 2 runs (11 atoms): 22 s (36 k-points, spin-polarised) and 24 s (160 k-points, light settings) on 4 vCPUs (AMD EPYC).", "r²SCAN single point, 11 runs: from 14 s (11 atoms, 160 k-points, spin-polarised, light settings) to 92 s (22 atoms, 98 k-points, spin-polarised, light settings) on 16 vCPUs, summing to 7.5 min.", "r²SCAN relaxation, 2 runs (11 atoms, 144 k-points): 18 s (6 steps) and 35 s (spin-polarised, 5 steps) on 16 vCPUs (AMD EPYC).", "r²SCAN single point with band energies (11 atoms, 315 k-points, bands at 233 k-points, spin-polarised): 55 s on 16 vCPUs (AMD EPYC).", "Together these used 2.5 vCPU-hours."]}}